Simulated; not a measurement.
{"film": "amorphous In–Zn oxide (In:Zn = 1:2)", "defect": "one N in place of an O", "series": "N atoms in place of O in amorphous In–Zn oxide (In:Zn = 1:2), from site to site", "method": "Plane-wave PAW DFT in our DFT code, at the one k-point (¼, ¼, ¼) and at the film's own fixed lattice. r²SCAN found the structures, with the middle of a smooth cutoff at 330 eV in the searches and then at 540 eV. HSE06, DD-PBE0 and HISS are single points at those structures, at 510 eV. DD-PBE0 has 1/ε∞ = 0.249 of exact exchange, by the film's calculated ε∞, and HISS is a double range-separated hybrid. An even number of electrons was relaxed without spin, and then tested for a lower magnetic state in r²SCAN, but not in the hybrids. \"HSE06, relaxed\" is no single point, but has each structure converged again in HSE06. At each charge DFT relaxed starting structures about the site. Where a first round of those gave a form of the wanted sort, with an even number of electrons, a learned potential proposed more. The lowest form of that sort was taken, which needn't be the lowest in the cell. Where hops were searched, it then settled, step by step, into any lower minimum that it reaches with its charge kept, either over less than 0.2 eV or, if that minimum is no hop away, by a way no higher than its lowest hop. The film wasn't annealed about it. At −1 it's the ion N³⁻ at the chosen O's site, or within 2.5 Å of it. At 0 that N has one hole, and at +1 it's bonded to a neighbouring O, wherever the two then lie. A lone N with two holes, or one that is bonded to several O, wasn't searched. A single hole counts as trapped if two atoms have at least 0.45 of its spin in r²SCAN, by Hirshfeld's moments. r²SCAN tends to spread a hole, and to distort the film too little about it. It may find none where a hybrid would, and the hybrids' single points may bind one too weakly. That, or a missed form, would make the correlation energy U too low. A formation energy has the Fermi level at the same method's conduction edge, counts N from ½N₂ and O from ½O₂ at rest, and has Kumagai and Oba's correction for a charge's images. A level (q/q′) is the Fermi level at which those charges' lowest forms tie. Unless they say otherwise, levels are counted from the same method's conduction edge in the perfect cell, with its atoms at rest, so a positive one is in the band. The valence edge is that cell's highest filled level, and a level under it means that the holes would rather be in the band. Two charges' forms may lie at different places, and what is calculated from both then includes the energy of that move. The edges are from a 2×2×2 mesh through Γ. Electrons that spread over more than a quarter of the atoms are the band's, and give no value. Atoms' charges and spins, lengths and harmonic wavenumbers are r²SCAN's, the last with all but the defect's own atoms held. A free energy adds the ideal gases, those atoms' modes and an O₂'s spin states, less the chosen O's three modes for each O of the film that those atoms include or replace, and no other change in the film's vibrations or edges. To see whether the glass itself had relaxed, each of r²SCAN's forms was undone and relaxed, which can miss a gain. A form one hop away wasn't, and may include one. It's the end of a hop that was recorded, and others may end lower. In, Ga and Zn count as bonded to O, F or N within 2.65, 2.35 and 2.5 Å, and to Cl within 0.35 more. Two anions are bonded within 2.1 Å, or 2.3 with Cl. A metal's count of O leaves out an added O₂. Its bond to O is broken or made if it passes that length by 0.15 Å on both sides. Coordinates are in Å from the middle of the defect's anions, or from the O that has most of a lone hole, as are a form's distances to the chosen site and to other forms. The film's change leaves out any atom that is added or taken out, with its bonds.", "film's_making": "The film is modelled by 7 cubic, periodic and stoichiometric cells of 156 atoms, with no surface and no hydrogen of their own. A learned potential cooled each from a melt, at 10 K/ps from 1,900 to 700 K, at no pressure. 1 more of this film's cells was dropped for beginning to crystallise. r²SCAN relaxed the cells to zero pressure, though a cube keeps a shear stress of about 1 GPa, and aged them: it put a vacancy (neutral, and +2) or a proton at each O, or a hydride beside each metal atom, relaxed, undid that and relaxed again, and kept any form that was over 0.04 eV lower with no O–O or metal–metal bond. A wider search can still find lower ones. A sputtered or ALD film isn't made so, and its structure may differ.", "known_errors": "At 30 sites of ten such defects in three compositions, r²SCAN's search was repeated with up to twice the starts and other random shakes. Of their 55 forms, 51 kept their energy within 0.05 eV. The other four differed by 0.3 to 0.5 eV (20 to 35% of r²SCAN's mean gap), two each way, so a search can miss a lower form. In cells four times as large, relaxed again in r²SCAN at the lower cutoff and with no new search, 55 formation energies moved by 0.13 eV, and 39 levels by 0.12 (root mean squares; both about 9% of that gap). Those of charged added O, of two holes and of two trapped electrons moved by up to 0.5. At the same structures, 16 r²SCAN levels differed in VASP by 0.04 eV, and 47 formation energies by 0.08 (root mean squares; 3 and 6% of that gap). From each method's conduction edge, 27 two-electron levels of added O, and of N, F or Cl in an O's place, lay on average 0.60 eV higher in r²SCAN than in the RPA with G₀W₀'s edge, and 0.42 higher in HSE06 (20 and 14% of G₀W₀'s gap). DD-PBE0's and HISS's differed from the RPA's by 2 and 4% of it (root mean squares).", "lab_check": "No energy or level of this defect in an amorphous film was compared with a measurement, so those and their trends with composition are unchecked. In crystals, the enthalpies of making Zn₃N₂, GaN and InN from their metals' oxides and N₂, with O₂ given off, were compared with measured ones, at 298 K and with r²SCAN's harmonic modes. HSE06's were 8% too low (0.39 eV for each N; a root mean square), which misses our bar of 0.2 eV, DD-PBE0's 8%, r²SCAN's 6% and HISS's 3%. HSE06's changes between metals were off by 22% of the measured changes, within our bar of 50%. In crystalline ZnO, the (0/−1) level's depth under the conduction edge was compared with a measured optical threshold. HSE06's was 45% too shallow (0.95 eV), which misses our bar of 0.3 eV, r²SCAN's 72%, DD-PBE0's 30% and HISS's 27%, though a threshold can overstate a level's depth. There HSE06 puts most of the neutral form's hole on N, as is observed. The level's change between oxides is unchecked. HSE06's gap of amorphous InGaZnO₄ is 21% under measured ones, and DD-PBE0's and HISS's are 8 to 9% over.", "cell": {"atoms": "In24 Zn48 O84", "side_Å": 12.61, "film's_density_g/cm³": 6.17}, "site": "cell 6, site 146 (In2Zn2), an O that was chosen at random, apart from its cell's others", "that_O_in_the_perfect_film": {"its_metals_(and_how_many_O_each_has)": "Zn at 1.95 Å (4 O), Zn at 2.03 Å (4 O), In at 2.12 Å (5 O), In at 2.51 Å (5 O)", "Bader_charge_e": -1.3, "electron's_potential_energy_over_the_mean_at_O_eV": 0.2, "atoms_within_3.5_Å_of_it_xyz": "O 0.00 0.00 0.00; Zn -1.29 0.30 -1.43; Zn 0.58 -1.70 0.95; In 1.23 1.64 -0.55; In -1.96 -0.08 1.57; O -2.64 0.96 -0.13; O -1.29 -2.03 1.78; O 1.76 -0.86 2.30; Zn 0.20 -2.24 -2.13; O -0.40 3.05 -0.64; O -1.59 -1.53 -2.24; O 0.33 -3.11 -0.39; O 1.56 2.53 1.33; O -0.87 0.87 3.10; O 3.25 0.86 0.09; O 1.80 1.37 -2.55; In 1.28 1.02 3.00"}, "cell's_gap_eV": {"r²SCAN": 1.11, "HSE06": 2.24, "DD-PBE0": 2.92, "HISS": 3.13, "HSE06, relaxed": 2.27}, "calculated_static_permittivity_in_the_correction": 14.1, "charges": [{"charge": "+1", "starting_structures": "33", "it_is": "N bonded to an O", "bonds": ["O–N at 1.531 Å"], "its_anions": [{"atom": "O", "its_metals_(and_how_many_O_each_has)": "In at 2.15 Å (6 O), In at 2.23 Å (5 O), In at 2.58 Å (5 O)", "Bader_charge_e": -0.9}, {"atom": "N", "its_metals_(and_how_many_O_each_has)": "Zn at 1.94 Å (3 O), In at 2.15 Å (5 O), In at 2.20 Å (4 O)", "Bader_charge_e": -0.85}], "from_the_chosen_site_Å": 2.25, "film's_change": {"furthest_move": "In by 1.38 Å", "move_over_0.5_Å": "4 In, 6 Zn and 8 O", "bonds_broken": "4 In–O and 6 Zn–O", "bonds_made": "2 In–O and 4 Zn–O"}, "atoms_within_3.5_Å_xyz": "O -0.31 0.70 -0.08; N 0.31 -0.70 0.08; Zn -0.91 -1.74 -1.01; In 2.16 0.17 -0.61; In 0.86 -0.85 2.20; In -2.28 0.94 0.74; O 2.04 0.96 1.47; In -0.36 1.90 -1.96; O -2.44 -1.27 0.29; O -2.43 1.19 -1.61; O 1.79 2.04 -1.60; O -1.06 1.71 2.54; O -1.19 -1.21 -2.88; O 2.17 -0.85 -2.48", "its_own_atoms'_wavenumbers_cm⁻¹": [751, 663, 517, 430, 330, 224], "highest_filled_Kohn–Sham_level,_where_it's_over_the_valence_edge_and_lies_at_the_defect,_from_the_conduction_edge_eV": {"r²SCAN": -0.92, "HSE06": -1.93, "DD-PBE0": -2.61, "HISS": -2.79, "HSE06, relaxed": -1.86}, "formation_energy_eV": {"r²SCAN": 4.92, "HSE06": 5.22, "DD-PBE0": 5.53, "HISS": 6.0, "HSE06, relaxed": 5.24}, "of_which_the_images'_correction_in_r²SCAN_eV": 0.11, "to_add_for_a_free_energy_eV": {"against": "1 bar of N₂ and 0.2 bar of O₂"}}, {"charge": "0", "starting_structures": "8, of which 1 shared their charge with a band, or had no bond to hold it", "its_anions": [{"atom": "N", "its_metals_(and_how_many_O_each_has)": "Zn at 1.93 Å (3 O), Zn at 2.00 Å (3 O), In at 2.14 Å (4 O)", "Bader_charge_e": -1.16, "spin": 0.77}], "atoms_with_at_least_0.1_of_the_hole's_spin": [{"atom": "N", "its_metals_(and_how_many_O_each_has)": "Zn at 1.93 Å (3 O), Zn at 2.00 Å (3 O), In at 2.14 Å (4 O)", "Bader_charge_e": -1.16, "spin": 0.77, "is_the_defect's_own_atom": true}], "from_the_chosen_site_Å": 0.31, "film's_change": {"furthest_move": "In by 0.19 Å"}, "atoms_within_3.5_Å_xyz": "N 0.00 0.00 0.00; Zn -1.43 0.35 -1.24; Zn 0.36 -1.58 1.17; In 1.10 1.80 -0.37; Zn 0.00 -2.16 -1.89; O -2.78 1.02 0.10; In -2.32 -0.07 1.84; O 0.13 -3.05 -0.16; O 1.57 -0.78 2.55; O -1.81 -1.49 -2.07; O -1.50 -1.95 2.01; O 1.66 1.49 -2.37; O -0.56 3.21 -0.37; O 3.11 0.98 0.33; O 1.38 2.62 1.55; O 1.96 -1.83 -2.18", "formation_energy_eV": {"r²SCAN": 4.58, "HSE06": 4.66, "DD-PBE0": 4.66, "HISS": 4.73, "HSE06, relaxed": 4.65}}, {"charge": "−1", "starting_structures": "22", "it_is": "a nitride ion", "its_anions": [{"atom": "N", "its_metals_(and_how_many_O_each_has)": "Zn at 1.93 Å (3 O), Zn at 1.96 Å (3 O), In at 2.11 Å (4 O), In at 2.26 Å (4 O)", "Bader_charge_e": -1.53}], "from_the_chosen_site_Å": 0.11, "film's_change": {"furthest_move": "O by 0.19 Å"}, "atoms_within_3.5_Å_xyz": "N 0.00 0.00 0.00; Zn -1.20 0.25 -1.50; Zn 0.68 -1.63 0.86; In 1.22 1.62 -0.58; In -1.75 -0.03 1.44; O -2.62 1.05 -0.25; O -1.23 -2.06 1.76; O 1.88 -0.85 2.30; Zn 0.27 -2.20 -2.15; O 0.44 -3.12 -0.45; O -1.55 -1.57 -2.37; O 1.66 2.56 1.26; O -0.29 3.24 -0.62; O -0.76 0.87 3.13; In 1.39 1.05 2.92; O 3.34 0.87 0.02", "its_own_atoms'_wavenumbers_cm⁻¹": [646, 552, 356], "highest_filled_Kohn–Sham_level,_where_it's_over_the_valence_edge_and_lies_at_the_defect,_from_the_conduction_edge_eV": {"r²SCAN": -0.41, "HSE06": -1.27, "DD-PBE0": -1.95, "HISS": -1.98, "HSE06, relaxed": -1.34}, "formation_energy_eV": {"r²SCAN": 4.44, "HSE06": 4.25, "DD-PBE0": 3.96, "HISS": 4.14, "HSE06, relaxed": 4.21}, "of_which_the_images'_correction_in_r²SCAN_eV": 0.11, "to_add_for_a_free_energy_eV": {"against": "1 bar of N₂ and 0.2 bar of O₂"}}], "between_the_charges'_forms_in_r²SCAN_Å": {"+1 and 0": 2.3, "+1 and −1": 2.3, "0 and −1": 0.4}, "levels_from_the_conduction_edge_eV": {"(+1/−1)": {"r²SCAN": -0.24, "HSE06": -0.49, "DD-PBE0": -0.78, "HISS": -0.93, "HSE06, relaxed": -0.51}, "(+1/0)": {"r²SCAN": -0.34, "HSE06": -0.56, "DD-PBE0": -0.86, "HISS": -1.27, "HSE06, relaxed": -0.58}, "(0/−1)": {"r²SCAN": -0.14, "HSE06": -0.41, "DD-PBE0": -0.7, "HISS": -0.59, "HSE06, relaxed": -0.44}}, "those_levels_over_the_valence_edge_eV": {"(+1/−1)": {"r²SCAN": 0.87, "HSE06": 1.75, "DD-PBE0": 2.13, "HISS": 2.19, "HSE06, relaxed": 1.75}, "(+1/0)": {"r²SCAN": 0.77, "HSE06": 1.68, "DD-PBE0": 2.05, "HISS": 1.85, "HSE06, relaxed": 1.68}, "(0/−1)": {"r²SCAN": 0.97, "HSE06": 1.83, "DD-PBE0": 2.21, "HISS": 2.53, "HSE06, relaxed": 1.83}}, "correlation_energy_U,_the_second_electron's_level_less_the_first's_eV": {"r²SCAN": 0.2, "HSE06": 0.15, "DD-PBE0": 0.16, "HISS": 0.68, "HSE06, relaxed": 0.14}, "stablest_of_these_charges_at_the_conduction_edge,_before_any_hop": {"r²SCAN": "−1", "HSE06": "−1", "DD-PBE0": "−1", "HISS": "−1", "HSE06, relaxed": "−1"}, "those_methods_agree_on_it": true, "formation_energy_of_this_site's_bare_vacancy,_before_any_settling_elsewhere,_by_charge_eV": {"+2": {"r²SCAN": 2.24, "HSE06": 2.53, "DD-PBE0": 3.15, "HISS": 3.66, "HSE06, relaxed": 2.57}, "0": {"r²SCAN": 3.26, "HSE06": 3.01, "DD-PBE0": 3.02, "HISS": 3.39, "HSE06, relaxed": 3.01}}, "energy_of_filling_it_from_½N₂,_with_electrons_at_the_conduction_edge_eV": {"from charge 0 to −1": {"r²SCAN": 1.18, "HSE06": 1.24, "DD-PBE0": 0.94, "HISS": 0.75, "HSE06, relaxed": 1.21}, "from charge +2 to −1": {"r²SCAN": 2.2, "HSE06": 1.71, "DD-PBE0": 0.81, "HISS": 0.48, "HSE06, relaxed": 1.64}}, "notes": ["At charge +1, the film doesn't go back once the defect is undone, but in r²SCAN stays 0.41 eV over where it began."], "note_on_the_runs": "A run of rough relaxations has up to four, with the time of all and the steps of the longest.", "run_times": ["rough r²SCAN relaxations of a search, in our DFT code, 33 runs (156 atoms): 65 to 1,188 s each on 4 vCPUs (AMD EPYC, Intel Xeon).", "relaxations with a learned potential, and not DFT, 2 runs (156 atoms): 6 s each on one shared H100.", "r²SCAN relaxation and single point, in our DFT code, 4 runs (156 atoms): 140 to 535 s each on 8 vCPUs (AMD EPYC, Intel Xeon).", "single points in HSE06, DD-PBE0, HISS, with the search for lower states, in our DFT code, 2 runs (156 atoms): 908 to 916 s each on 16 vCPUs (AMD EPYC).", "HSE06 relaxation and single point, in our DFT code, 2 runs (156 atoms): 439 to 456 s each on 16 vCPUs (AMD EPYC).", "r²SCAN force constants by finite differences, in our DFT code, 3 runs (156 atoms): 203 to 505 s each on 8 vCPUs (AMD EPYC, Intel Xeon).", "single points in HSE06, DD-PBE0, HISS, with the search for lower states, in our DFT code (156 atoms): 90 s on one H100.", "HSE06 relaxation and single point, in our DFT code (156 atoms): 41 s on one H100.", "the molecule N₂ in each method, with its modes, in our DFT code (2 atoms): 270 s on 8 vCPUs (AMD EPYC).", "the molecule O₂ in each method, in our DFT code (2 atoms): 65 s on one H200.", "r²SCAN relaxation and single point, in our DFT code (156 atoms): 10 s on one H200.", "single points in HSE06, DD-PBE0, HISS, with the search for lower states, in our DFT code (156 atoms): 33 s on one H200.", "HSE06 relaxation and single point, in our DFT code (156 atoms): 28 s on one H200.", "single points in r²SCAN, HSE06, DD-PBE0, HISS, with the search for lower states, in our DFT code (156 atoms): 98 s on one H200.", "single points in HSE06, with the search for lower states, in our DFT code (156 atoms): 31 s on one H200."]}